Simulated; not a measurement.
{"formula": "Ru2SbAs3", "space_group": "Pm", "property": "phonon spectrum", "method": {"name": "harmonic phonons by finite displacements in r²SCAN", "program": "The DFT code for the forces and phonopy 4.13 for the interpolation, with our own scripts for the force constants and sums", "known_error": "In our tests of r²SCAN on insulators without moments, the highest optical frequency at Γ, without any longitudinal shift, was typically 1.3% from the measured one (91 crystals) and the entropy at 298 K 1.2% (62), with nine in ten within about 6 and 4%, but one soft polar mode was 30% too low."}, "notes": ["The force constants are from frozen waves at 10 distinct wavevectors, on a superlattice that is at least 11 Å across.", "The LO–TO splitting is from Born charges and ε∞ found by perturbation theory with r²SCAN.", "The optical frequencies at Γ are without the shift of the longitudinal modes.", "The sums over the modes are given whether or not the crystal survives to each temperature, and leave out anharmonicity and thermal expansion.", "An instability between the calculated wavevectors could be missed, as could a weak one to a uniform strain.", "The Debye temperature is that of a Debye spectrum with the same mean frequency, and can lie far from the usual one, which rests on the sound waves.", "The dispersion's lines are in the reciprocal axes of the conventional cell, and run from Γ up to the wave that doubles the primitive cell. A point with * is interpolated, which is least sure for the lowest branches, and can make a real mode imaginary. At ζ = 0 the longitudinal modes have their shift for that direction.", "Wavevectors q are in the reciprocal axes of the conventional cell.", "The values leave out spin–orbit coupling."], "caution": "The crystal's structure or ground state is in some doubt; see the notes after the results.", "values": {"has_imaginary_modes": false, "highest_frequency_cm-1": 318, "optical_frequencies_at_gamma_cm-1": [111, 138, 141, 147, 161, 168, 186, 208, 218, 225, 226, 236, 260, 270, 297], "highest_longitudinal_frequency_at_gamma_cm-1": 318, "frequencies_at_zone_boundary_cm-1": {"q = (0, 0, 1/2)": [70, 79, 89, 102, 133, 147, 148, 153, 168, 173, 179, 208, 226, 245, 258, 267, 273, 301], "q = (1/2, 1/2, 0)": [76, 98, 125, 142, 167, 188, 209, 210, 214, 217, 220, 236, 242, 243, 246, 248, 257, 282], "q = (1/2, 0, 0)": [88, 98, 109, 114, 127, 145, 149, 151, 165, 170, 173, 207, 231, 246, 257, 267, 278, 313], "q = (1/2, 0, 1/2)": [91, 105, 114, 120, 123, 131, 136, 145, 171, 180, 194, 206, 232, 246, 251, 265, 277, 302], "q = (0, 1/2, 0)": [95, 114, 164, 170, 170, 187, 195, 199, 209, 213, 218, 220, 229, 241, 244, 263, 264, 285], "q = (1/2, 1/2, 1/2)": [108, 124, 130, 132, 163, 178, 188, 189, 213, 218, 231, 238, 244, 250, 252, 259, 260, 282], "q = (0, 1/2, 1/2)": [113, 135, 149, 158, 170, 184, 203, 205, 208, 209, 224, 229, 231, 235, 246, 263, 265, 285]}, "dispersion_cm-1": {"(ζ, 0, 0)": {"ζ = 0": [0, 0, 0, 111, 138, 141, 147, 166, 168, 186, 208, 219, 225, 227, 253, 264, 276, 313], "ζ = 1/8*": [28, 30, 44, 112, 139, 141, 146, 162, 169, 185, 208, 212, 224, 236, 253, 264, 276, 313], "ζ = 1/4*": [55, 58, 85, 112, 137, 138, 145, 153, 169, 182, 199, 208, 228, 241, 256, 264, 277, 313], "ζ = 3/8*": [77, 83, 111, 117, 130, 134, 145, 150, 170, 174, 183, 208, 230, 244, 258, 266, 278, 313], "ζ = 1/2": [88, 98, 109, 114, 127, 145, 149, 151, 165, 170, 173, 207, 231, 246, 257, 267, 278, 313]}, "(0, ζ, 0)": {"ζ = 0": [0, 0, 0, 112, 138, 142, 148, 161, 179, 186, 218, 225, 226, 236, 260, 270, 280, 297], "ζ = 1/8*": [40, 50, 73, 130, 144, 153, 159, 164, 188, 191, 218, 225, 227, 234, 258, 267, 281, 293], "ζ = 1/4*": [70, 90, 131, 153, 158, 164, 175, 182, 196, 208, 218, 225, 228, 234, 254, 260, 277, 290], "ζ = 3/8*": [88, 111, 159, 166, 170, 176, 185, 200, 204, 209, 219, 224, 228, 241, 246, 260, 269, 287], "ζ = 1/2": [95, 114, 164, 170, 170, 187, 195, 199, 209, 213, 218, 220, 229, 241, 244, 263, 264, 285]}, "(0, 0, ζ)": {"ζ = 0": [0, 0, 0, 111, 141, 143, 147, 161, 168, 192, 208, 218, 225, 226, 242, 262, 275, 307], "ζ = 1/8*": [18, 27, 42, 109, 139, 140, 147, 161, 169, 190, 208, 213, 221, 234, 244, 263, 275, 307], "ζ = 1/4*": [37, 53, 80, 103, 132, 136, 148, 160, 171, 184, 200, 208, 224, 240, 250, 266, 273, 305], "ζ = 3/8*": [56, 75, 91, 106, 128, 134, 148, 161, 172, 174, 186, 208, 226, 244, 255, 269, 272, 302], "ζ = 1/2": [70, 79, 89, 102, 133, 147, 148, 153, 168, 173, 179, 208, 226, 245, 258, 267, 273, 301]}}, "density_of_states": {"bin_width_cm-1": 20, "percent_of_modes": [0, 0, 1, 2, 5, 6, 7, 11, 10, 9, 10, 13, 14, 8, 5, 1]}, "mean_frequency_cm-1": 194, "mean_frequency_by_element_cm-1": {"Ru": 200, "Sb": 166, "As": 199}, "debye_temperature_of_the_mean_frequency_K": 372, "widest_gap_cm-1": 0, "zero_point_energy_meV_per_atom": 36.1, "vibrational_free_energy_meV_per_atom": {"50 K": 36, "100 K": 34, "200 K": 19, "298 K": -6, "600 K": -126, "1000 K": -344}, "vibrational_entropy_J_per_K_mol_atoms": {"50 K": 1.6, "100 K": 7.8, "200 K": 20.1, "298 K": 29.0, "600 K": 45.7, "1000 K": 58.3}, "isochoric_heat_capacity_J_per_K_mol_atoms": {"50 K": 4.5, "100 K": 13.7, "200 K": 21.1, "298 K": 23.1, "600 K": 24.5, "1000 K": 24.8}, "isochoric_specific_heat_at_298_K_J_per_g_K": 0.252, "mean_on_site_force_constant_N_per_m": {"Ru": 259, "Sb": 223, "As": 189}, "rms_displacement_along_one_axis_at_298_K_Å": {"Ru": 0.054, "Sb": 0.06, "As": 0.062}, "rms_displacement_along_one_axis_at_0_K_Å": {"Ru": 0.031, "Sb": 0.031, "As": 0.036}, "rms_displacement_by_axis_at_298_K_Å": {"Ru": {"a": 0.055, "b": 0.053, "c": 0.054}, "Sb": {"a": 0.058, "b": 0.061, "c": 0.06}, "As": {"a": 0.059, "b": 0.066, "c": 0.061}}}, "structure": {"cell": {"a": 5.574, "b": 3.062, "c": 6.343, "beta": 91.31}, "sites": [["Ru", "1a", 0, 0, 0], ["Ru", "1b", 0.4808, 0.5, 0.5174], ["Sb", "1a", 0.8241, 0, 0.3741], ["As", "1a", 0.1773, 0, 0.6515], ["As", "1b", 0.3205, 0.5, 0.1421], ["As", "1b", 0.6666, 0.5, 0.8766]], "relaxed_in": "r²SCAN", "starting_structure": "a calculated one from the Open Quantum Materials Database"}, "ground_state": {"method": "r²SCAN", "program": "dft", "energy_above_hull_meV_per_atom": 41, "magnetic_order": "none"}, "notes_on_the_results": {"notes": ["The zone's boundary is listed only where a wave doubles the cell. The softest mode there has 56% of its kinetic energy on Sb, 22% on Ru and 21% on As, and moves the atoms mostly along b. Sb moves furthest.", "The spectrum has no gap wider than 6 cm⁻¹.", "The remaining notes are on the crystal's structure and ground state.", "In r²SCAN, a gap as narrow as this crystal's is often half the real one, or less."]}, "run_times": {"this_property": ["r²SCAN single point (6 atoms, 512 k-points): 53 s on 4 vCPUs (Intel Xeon).", "r²SCAN single point, 132 runs: from 7 s (6 atoms, 512 k-points) to 94 s (24 atoms, 128 k-points) on 16 vCPUs, summing to 71 min.", "r²SCAN DFPT permittivity and Born charges with their ground state (6 atoms, 336 k-points, further k-points of its own for the field's response): 40 s on 16 vCPUs (Intel Xeon).", "phonopy, phonon spectrum and thermal properties from given force constants (6 atoms): 1 s on 4 vCPUs (AMD EPYC).", "phonopy, phonon density of states from given force constants (6 atoms): 1 s on 4 vCPUs (AMD EPYC).", "phonopy, phonon dispersion from given force constants (6 atoms): 1 s on 4 vCPUs (AMD EPYC).", "Together these used 19 vCPU-hours."]}}